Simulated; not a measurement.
{"formula": "GdY2Rh2PdTl3", "space_group": "Amm2", "property": "Bader charges", "method": {"name": "r²SCAN, with Bader's analysis of the density", "program": "our DFT code", "known_error": "In our tests on over 100 crystals, our DFT code's and VASP's mean charges of an element differed by 0.01 e in the median, and by about 0.3 e at most, in perchlorates, where our DFT code's match a calculation with all the electrons."}, "notes": ["A Bader charge is not an oxidation state: in a salt it's usually smaller, and in an alloy it also counts how the atoms share the space.", "Our own script averages the atoms' charges, and gives any maximum of the density on a bond between two like atoms of a non-metal or metalloid to those atoms.", "Electrons between the atoms, as in an electride, count as an atom's unless the density has a maximum there.", "The values leave out spin–orbit coupling.", "The remaining notes are on the crystal's structure and ground state.", "r²SCAN can choose the wrong magnetic order in a metal."], "caution": "The crystal's structure or ground state is in some doubt; see the notes after the results.", "values": {"mean_charges_e": {"Gd": 1.51, "Y": 1.69, "Rh": -1.4, "Pd": -0.78, "Tl": -0.44}, "mean_basin_volumes_Å3": {"Gd": 17.8, "Y": 15.8, "Rh": 25.5, "Pd": 20.5, "Tl": 25.2}}, "structure": {"cell": {"a": 3.827, "b": 13.279, "c": 7.736}, "sites": [["Gd", "2a", 0, 0, 0], ["Y", "4d", 0, 0.203, 0.3878], ["Rh", "4e", 0.5, 0.1637, 0.0899], ["Pd", "2a", 0, 0, 0.5949], ["Tl", "2b", 0.5, 0, 0.3299], ["Tl", "4e", 0.5, 0.1352, 0.7222]], "relaxed_in": "r²SCAN", "starting_structure": "a calculated one from the Open Quantum Materials Database"}, "ground_state": {"method": "r²SCAN", "program": "our DFT code", "energy_above_hull_meV_per_atom": 0, "magnetic_order": "ferromagnetic", "kind_of_order_is_decided_in_this_method": false}, "notes_on_the_results": {"notes": ["The remaining notes are on the crystal's structure and ground state.", "The magnetic order is undecided, since the lowest states are too close to rank with confidence."]}, "run_times": {"this_property": ["Our DFT code, r²SCAN single point with Bader charges (9 atoms, 640 k-points, spin-polarised): 8.9 min on 16 vCPUs (Intel Xeon)."]}}